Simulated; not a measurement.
{"formula": "NaPd3Sn2", "space_group": "P6mm", "property": "relaxed structure and formation energy", "method": {"name": "r²SCAN", "program": "dft", "known_error": "On alloys and other crystals with few anions or none in our tests, it missed measured formation enthalpies by 0.05 eV per atom and volumes by 1.5% on average. Its competing phases and elements may have used any of our builds. Put on one zero, their energies agreed within 0.13 meV per atom in nine of ten, but about one magnetic run in fifty ended in another state."}, "notes": ["The values with spin–orbit coupling rest on a further run, with no atom moved. All the others leave it out.", "The hull is built from a list of measured and predicted phases of these elements, in the same method. Most of those were relaxed by a learned potential and then loosely by DFT, which in a few left the potential's cell as it was.", "In our tests the cohesive energies of 22 transition metals missed by 0.4 eV per atom on average, and a compound carries its elements' errors in proportion.", "The states at the Fermi level are averaged over about 0.1 eV.", "The formation energy is relative to bcc Na, fcc Pd (ferromagnetic in r²SCAN, unlike the real metal; the moments lower that metal by about 10 meV per Pd atom) and grey Sn.", "r²SCAN puts grey tin, the reference for Sn, about 0.1 eV per atom too far below white tin, the metal (against the real difference in Mehl et al., arXiv:2010.07168). So a metal's formation energy can be about 0.1 eV too high for each Sn atom, as our fit to measured intermetallics also finds, with a wide scatter. That changes its energy above the hull only where elemental Sn is a competing phase."], "caution": "Some of these results are doubtful; see the notes after them.", "values": {"formation_energy_eV_per_atom": -0.483, "energy_above_hull_meV_per_atom": 0, "cohesive_energy_eV_per_atom": 3.8, "band_gap_eV": 0.0, "states_at_fermi_level_per_eV_per_atom": 0.51, "unenhanced_sommerfeld_coefficient_mJ_per_K2_per_mol_of_atoms": 1.2, "density_g_per_cm3": 7.86, "volume_Å3_per_atom": 20.4, "magnetic_order": "none", "formation_energy_with_spin_orbit_eV_per_atom": -0.478, "band_gap_with_spin_orbit_eV": 0.0, "states_at_fermi_level_with_spin_orbit_per_eV_per_atom": 0.51, "dimensions_of_bonding": 3, "is_polar": true, "nearest_neighbours_Å": {"Pd–Sn": 2.7, "Na–Pd": 3.02}, "neighbours": {"Na": "6 Pd at 3.02 Å and 6 Sn at 3.53 Å", "Pd": "4 Sn (2 at 2.70 and 2 at 2.71 Å), 4 Pd at 2.88 Å and 2 Na at 3.02 Å", "Sn": "6 Pd (3 at 2.70 and 3 at 2.71 Å), 3 Sn at 3.32 Å and 3 Na at 3.53 Å"}, "lowest_mixture_of_other_formulas": [{"formula": "Pd2Sn", "space_group": "Pnma", "share_of_atoms": 0.5, "formation_energy_eV_per_atom": -0.528, "structure_is_from": "the Materials Project"}, {"formula": "NaPdSn", "space_group": "Pnma", "share_of_atoms": 0.5, "formation_energy_eV_per_atom": -0.437, "structure_is_by_analogy": true}], "energy_above_that_mixture_meV_per_atom": -1}, "measured": ["Measured on NaPd3Sn2 (CeCo3B2 type, P6/mmm): density 7.8 g/cm³ (directly measured, not X-ray density)."], "structure": {"cell": {"a": 5.753, "c": 4.272}, "sites": [["Na", "1a", 0, 0, 0], ["Pd", "3c", 0.5, 0, 0.2193], ["Sn", "2b", "1/3", "2/3", 0.7181]], "relaxed_in": "r²SCAN", "before_relaxation": {"source": "a calculated one from the Materials Project", "space_group": "P6mm", "cell": {"a": 5.771, "c": 4.262}, "sites": [["Na", "1a", 0, 0, 0], ["Pd", "3c", 0.5, 0, 0.1976], ["Sn", "2b", "1/3", "2/3", 0.6965]]}}, "notes_on_the_results": {"notes": ["DFT reaches this structure both by itself and after a learned potential has taken the relaxation's first steps. No distortion of lower symmetry was looked for, except any that an order of spins or orbitals brings, so the crystal may be unstable against one.", "Learned potentials relaxed some other structures of this formula and put them higher, and DFT didn't calculate them, so one may still be lower.", "No lower state came from starting with parallel spins."]}, "run_times": {"relaxation_and_ground_state": ["r²SCAN single point, 6 runs (6 atoms): from 7 s (96 k-points, spin-polarised) to 16 s (324 k-points, light settings) on 4 vCPUs, summing to 69 s.", "r²SCAN relaxation, 2 runs (6 atoms, 6 steps): 11 s (175 k-points) and 18 s (441 k-points) on 4 vCPUs (Intel Xeon 6975P-C).", "r²SCAN relaxation (6 atoms, 972 k-points, 5 steps): 14 s on 16 vCPUs (AMD EPYC).", "r²SCAN single point with band energies (6 atoms, 441 k-points, bands at 166 k-points): 11 s on 4 vCPUs (Intel Xeon 6975P-C).", "r²SCAN single point with density of states (6 atoms, 175 k-points, 1,400-point k-mesh for the density of states): 30 s on 4 vCPUs (Intel Xeon Platinum 8175M).", "r²SCAN+SOC single point with density of states (6 atoms, 175 k-points, 1,400-point k-mesh for the density of states): 32 s on 4 vCPUs (AMD EPYC 9R45).", "Together these used 15 vCPU-minutes."]}}